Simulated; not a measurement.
{"formula": "PtP2S6", "space_group": "C2", "property": "large polarons", "method": {"name": "r²SCAN+rVV10, by Fröhlich's model and Feynman's solution of it, from the band masses, the Born charges and the vibrations at Γ, with the response to a field in r²SCAN", "program": "dft", "known_error": "In our tests on six simple semiconductors and halides, the electrons' coupling lay within 20% of the value that follows from measurements in five (listed by Devreese, arXiv:cond-mat/0004497) and was half of it in CuCl (whose measured phonon we took from memory), and holes, edges of d or f bands and compounds of Pb, Bi or Po weren't tested."}, "notes": ["Spin–orbit coupling is left out. Where an edge is made of the levels of Pt, other than s levels, it can change that carrier's mass severalfold, and the other values change with the mass.", "Masses are in electron masses, at the polar phonons' energy from each band edge, and α is the Fröhlich coupling. The model leaves out short-range forces, which can trap a carrier whatever its α.", "Here k is in the reciprocal vectors of the cell that is given.", "The remaining notes are on the crystal's structure and ground state.", "The gap in r²SCAN+rVV10 is typically 20 to 30% too narrow, by our tests."], "caution": "Some of these results are doubtful; see the notes after them.", "structure": {"cell": {"a": 5.784, "b": 10.016, "c": 6.705, "beta": 106.22}, "sites": [["Pt", "2a", 0, 0, 0], ["P", "4c", 0.0548, 0.6667, 0.1679], ["S", "4c", 0.2378, 0.8411, 0.2447], ["S", "4c", 0.2372, 0.1596, 0.2427], ["S", "4c", 0.2398, -0.0002, 0.7568]], "relaxed_in": "r²SCAN+rVV10", "starting_structure": "a calculated one from the Alexandria database"}, "values": {"electron_frohlich_coupling": 0.197, "electron_polaron_binding_meV": 8.4, "electron_polaron_mass_m_e": 0.78, "hole_frohlich_coupling": 0.282, "hole_polaron_binding_meV": 12, "hole_polaron_mass_m_e": 1.6, "mean_longitudinal_polar_phonon_meV": 43}, "ground_state": {"method": "r²SCAN+rVV10", "program": "dft", "energy_above_hull_meV_per_atom": 8, "magnetic_order": "none"}, "notes_on_the_results": {"notes": ["ε∞ is 8.42 and ε₀ is 9.45, and 1/ε∞ − 1/ε₀, as a mean over directions, is 0.0120. The longitudinal polar modes that screen most lie between 18 and 74 meV. One mean stands for them only roughly.", "Electrons, at a point near k = (0.34, 0, −0.24): the conductivity mass is 0.75, and α uses ⟨√m⟩² = 0.80. Summed over the polar modes, α is 0.20, and with a mean phonon of 42 meV the length √(ħ/2mω) is 10.6 Å. The polaron is bound by 8.4 meV, and its mass is 0.78. Another valley at a point near k = (0.07, 0.65, 0.47), 0.05 eV further from the gap, is left out.", "Holes, at a point near k = (0.39, 1, −0.22): the conductivity mass is 1.5, and α uses ⟨√m⟩² = 1.7. Summed over the polar modes, α is 0.28, and with a mean phonon of 43 meV the length √(ħ/2mω) is 7.3 Å. The polaron is bound by 12.1 meV, and its mass is 1.6. With the band's anisotropy, the coupling is taken to add to the polaron's mass as α = 0.33 would in a round band. By direction and band, the masses run from about 0.96 to 3.6 or more, so one mass stands for them only roughly. At 0.39 Å⁻¹ from this edge the band is still within 0.04 eV of it, where even the heaviest fitted mass would put it 0.16 eV away. So the band is flatter along that way than the model takes it to be, or has another valley there, and these carriers' values are rough. Another valley at the zone-boundary point k = (0, 1, 0.5), 0.08 eV further from the gap, is left out.", "With so narrow a calculated gap, ε∞ and a light band's mass can be far off, and the polarons' values with them."]}, "run_times": {"this_property": ["r²SCAN+rVV10 finite-difference Γ-point phonons with their ground state (9 atoms, 108 k-points): 83 s on 16 vCPUs (AMD EPYC).", "r²SCAN DFPT permittivity and Born charges with their ground state (9 atoms, 108 k-points, further k-points of its own for the field's response): 27 s on 16 vCPUs (AMD EPYC).", "r²SCAN+rVV10 single point with band energies, 2 runs (9 atoms, 48 k-points, bands at 197 k-points): 9 to 10 s each on 16 vCPUs (AMD EPYC).", "r²SCAN+rVV10 single point with band energies, 8 runs (9 atoms, 48 k-points): from 4 s (bands at 1 k-point) to 11 s (bands at 17 k-points) on 4 vCPUs (AMD EPYC), summing to 69 s.", "Together these used 39 vCPU-minutes."]}}